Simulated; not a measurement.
{"material": "amorphous SiO₂/largely crystalline HfO₂ with an oxide layer of 75% Po and 25% Lu", "family": "dipole layers between amorphous silica and largely crystalline hafnia", "design": {"dopant": "Lu", "codopant": "Po", "share": 75}, "added_cations_1e14_per_cm2": {"Lu": 1.81, "Po": 5.44}, "method": "Learned potentials made this structure. NEP89 quenched the two films, and PET-MAD relaxed them, and then, with every mass set to 25 u, melted the middle of the stack at 5000 K, held it at 3200 K for 4.5 ps, cooled it to 1400 K in 9 ps and then to 100 K, and relaxed it. r²SCAN at 500 eV (PAW, Γ point, dipole correction) then relaxed it for up to 12 steps, towards 0.12 eV/Å. Atoms tagged 0 stayed where the potentials put them, and those tagged 2 moved as one body. The undoped stacks' and crystalline oxides' values were calculated beforehand in the DFT code, with the same PAW files. A threshold shift is the vacuum step of a blank, which is the same stack with a layer of HfO₂, less this stack's.", "check_against_measurements": "This method missed its check: for six elements, differences between mean shifts were 0.32 V off, where 0.25 was allowed and predicting no change gives 0.44. That supports a large change's direction, and not its size. The other quantities are unchecked. No measured shift was compared for Lu. No measured shift was compared for Po.", "limits": "There is no silicon channel, gate metal or fixed charge, and the layer was put at the interface by hand. The potentials have no explicit long-range electrostatics. PET-MAD's energies favour large dipoles more than r²SCAN's do, so it probably exaggerates differences between layers. The slab's free faces can set its gap. The melt's height is fixed by an assumed volume for each oxide, which the added thickness mostly repeats.", "note": "This is one small glass. Its step scatters from glass to glass by 0.6 to 1.2 V, depending on the layer, so only the mean of many is a prediction. A state's shares are as the DFT code divides it among the atoms, and another division would give other shares.", "zero_of_the_shifts": "The blank only adds HfO₂ to HfO₂, which should shift nothing, yet its vacuum step lies 0.26 ± 0.05 V from that of the stack with no layer, for an unknown cause. So the zero of these shifts is unsure by about that much, and those from the blank were mostly more negative than the measured ones.", "threshold_shift_of_all_cells_V": {"mean": -0.796, "standard_error": 0.071, "cells": 125, "mean_from_the_stack_with_no_layer": -0.527}, "r2SCAN": {"vacuum_step_hafnia_less_silica_eV": 0.259, "slab_gap_eV": 2.736, "highest_filled_state_shares": {"O": 0.96, "Si": 0.0, "Hf": 0.04, "Po": 0.0, "Lu": 0.0}, "lowest_empty_state_shares": {"O": 0.44, "Si": 0.01, "Hf": 0.02, "Po": 0.51, "Lu": 0.02}, "threshold_shift_V": -2.12, "largest_force_left_eV_per_angstrom": 0.04, "dopants": {"Lu": {"effective_coordination_number": 5.04, "oxygen_bond_angstrom": 2.199, "share_of_its_oxygens_on_Si": 0.0, "share_of_its_oxygens_on_Hf": 0.78}, "Po": {"effective_coordination_number": 3.36, "oxygen_bond_angstrom": 2.044, "share_of_its_oxygens_on_Si": 0.21, "share_of_its_oxygens_on_Hf": 0.58}}, "Si_O_Si_bridges": 44, "oxygens_on_one_Si": 8, "O_O_bonds": 0}, "structure_from_the_learned_potentials": {"cell_angstrom": [10.5, 10.5, 29.0], "elements": "O O O O Si O Si O O O O O Si O O Si Si Si O Si Si O O O Si O Si O O Si O O O Si O O O O O Si Si O O Si O O O O O Si Si O O O O O O Si Si O Si O O O Si Si O O Si O O Si O Hf Hf O O O O O O O O O O O O Hf O O Hf Hf O O O Hf Hf O O Hf O Hf Hf O Hf Hf Hf Hf O O Hf O Hf O O O O O O O O O O Hf O O O O Hf Hf Hf Hf O O O O Hf O Hf O O Hf O O Po Po O Po O O Po O O O Po O O Po Lu O O O O O O Lu O", "tags": "01001111001000010100011011110001001000001110110010001011111100011010110121211222221112211222122211121112112111222212111121112122211212222221211111111111111111111111111", "positions_angstrom": [[7.958, 3.794, 7.403], [6.126, 8.883, 9.844], [5.118, 6.359, 5.103], [9.864, 5.05, 5.852], [3.025, 9.464, 9.379], [0.918, 2.987, 9.587], [4.444, 4.32, 9.869], [7.7, 8.675, 11.699], [9.252, 0.925, 7.555], [0.346, 1.408, 5.422], [2.514, 4.289, 16.941], [6.62, 9.999, 7.417], [1.799, 3.466, 8.366], [5.679, 4.941, 7.192], [5.818, 0.955, 5.244], [9.722, 5.722, 14.627], [1.825, 1.175, 6.099], [6.796, 7.732, 10.725], [1.164, 7.209, 6.31], [4.845, 2.131, 5.795], [5.746, 4.946, 5.559], [5.958, 3.76, 9.458], [0.104, 10.465, 9.676], [1.703, 10.051, 6.105], [3.077, 4.692, 12.48], [5.56, 7.13, 11.603], [9.374, 5.607, 11.601], [7.788, 5.37, 11.871], [5.318, 7.782, 7.433], [0.31, 5.913, 6.884], [3.46, 8.271, 5.758], [4.241, 4.019, 11.471], [8.858, 8.914, 8.584], [5.643, 9.071, 8.366], [3.381, 8.253, 10.378], [2.117, 8.838, 8.183], [7.311, 4.863, 5.094], [4.976, 3.59, 5.043], [1.847, 2.175, 7.387], [2.095, 8.552, 6.585], [9.075, 7.342, 9.137], [0.908, 9.503, 12.108], [8.177, 0.415, 10.151], [9.296, 1.217, 5.925], [8.138, 5.305, 14.841], [3.312, 3.691, 8.922], [4.357, 10.012, 8.684], [9.771, 6.56, 7.909], [7.558, 6.868, 9.57], [6.4, 3.652, 7.876], [5.002, 7.804, 5.833], [8.697, 2.614, 5.349], [1.734, 3.931, 12.022], [8.28, 0.032, 5.376], [9.822, 6.807, 10.532], [9.846, 4.142, 11.053], [4.353, 5.926, 9.691], [9.187, 10.478, 8.919], [7.806, 10.346, 11.67], [5.603, 5.853, 14.911], [6.719, 10.214, 5.78], [3.318, 1.574, 5.521], [5.481, 2.404, 7.305], [0.598, 1.62, 11.698], [0.987, 0.174, 11.016], [8.514, 4.124, 5.907], [2.466, 0.161, 10.315], [6.064, 8.851, 5.155], [0.637, 3.165, 11.155], [10.101, 5.911, 13.026], [1.253, 4.799, 7.616], [4.065, 6.935, 10.928], [6.362, 2.491, 22.133], [3.957, 9.566, 19.814], [7.827, 2.488, 23.526], [3.145, 4.799, 14.053], [5.323, 3.938, 20.094], [1.109, 5.991, 22.137], [1.11, 9.496, 22.133], [1.112, 2.494, 22.143], [9.085, 9.504, 21.936], [3.873, 7.745, 23.892], [5.96, 9.128, 14.566], [10.361, 7.806, 20.319], [3.804, 2.159, 18.487], [6.68, 4.237, 23.955], [3.836, 9.505, 21.937], [3.744, 5.487, 15.88], [8.14, 4.332, 19.542], [3.872, 4.243, 23.903], [5.249, 7.739, 22.427], [7.832, 5.988, 23.525], [6.103, 3.374, 13.491], [1.435, 7.744, 23.945], [9.088, 2.492, 21.944], [5.243, 0.741, 22.425], [0.713, 3.354, 16.765], [7.797, 2.018, 15.38], [2.335, 0.582, 20.089], [10.494, 0.744, 22.428], [0.267, 9.452, 17.721], [0.6, 9.568, 19.667], [6.16, 8.103, 18.18], [6.685, 7.739, 23.951], [6.335, 5.143, 18.878], [9.298, 8.328, 16.839], [7.832, 9.493, 23.522], [9.44, 2.632, 19.608], [7.725, 1.536, 19.258], [5.962, 1.308, 17.306], [2.582, 5.991, 23.522], [6.359, 9.49, 22.137], [2.58, 2.492, 23.531], [9.119, 4.243, 23.899], [1.546, 1.933, 15.86], [1.428, 0.741, 23.955], [0.919, 2.581, 18.682], [8.871, 2.79, 13.071], [8.851, 10.218, 15.747], [5.174, 0.671, 20.297], [9.119, 0.741, 23.901], [3.737, 0.109, 15.535], [5.148, 6.331, 17.647], [9.324, 6.054, 19.723], [6.676, 0.741, 23.951], [4.574, 9.316, 17.873], [3.87, 0.744, 23.899], [1.431, 4.245, 23.957], [10.497, 7.744, 22.424], [5.829, 2.121, 19.148], [6.728, 3.815, 15.404], [10.496, 4.241, 22.431], [5.245, 8.078, 20.113], [9.086, 5.994, 21.94], [9.124, 7.745, 23.893], [3.839, 5.989, 21.939], [2.581, 9.496, 23.521], [3.837, 2.496, 21.945], [5.244, 4.238, 22.431], [7.419, 6.811, 19.259], [6.36, 5.987, 22.14], [7.902, 0.89, 17.249], [9.76, 6.698, 17.898], [0.065, 4.587, 15.339], [7.253, 3.131, 11.936], [2.48, 2.612, 19.978], [3.479, 8.796, 13.156], [6.945, 7.225, 14.387], [9.374, 2.391, 17.503], [6.566, 0.761, 12.139], [4.636, 10.339, 13.744], [8.964, 10.465, 12.811], [4.788, 3.6, 15.713], [2.782, 7.273, 15.712], [1.548, 8.193, 13.659], [9.864, 7.274, 15.123], [7.815, 9.412, 17.991], [9.488, 1.183, 14.354], [3.613, 2.089, 16.411], [7.32, 7.619, 16.332], [1.19, 9.521, 15.048], [10.237, 0.808, 20.299], [2.323, 8.717, 19.059], [10.479, 4.355, 20.311], [3.03, 6.257, 11.961], [2.523, 9.058, 16.804], [6.683, 3.872, 17.449]]}, "structure_after_r2SCAN": {"cell_angstrom": [10.5, 10.5, 29.0], "elements": "O O O O Si O Si O O O O O Si O O Si Si Si O Si Si O O O Si O Si O O Si O O O Si O O O O O Si Si O O Si O O O O O Si Si O O O O O O Si Si O Si O O O Si Si O O Si O O Si O Hf Hf O O O O O O O O O O O O Hf O O Hf Hf O O O Hf Hf O O Hf O Hf Hf O Hf Hf Hf Hf O O Hf O Hf O O O O O O O O O O Hf O O O O Hf Hf Hf Hf O O O O Hf O Hf O O Hf O O Po Po O Po O O Po O O O Po O O Po Lu O O O O O O Lu O", "tags": "01001111001000010100011011110001001000001110110010001011111100011010110121211222221112211222122211121112112111222212111121112122211212222221211111111111111111111111111", "positions_angstrom": [[7.958, 3.794, 7.403], [6.148, 8.891, 9.832], [5.118, 6.359, 5.103], [9.864, 5.05, 5.852], [3.026, 9.469, 9.378], [0.985, 2.968, 9.621], [4.454, 4.333, 9.857], [7.709, 8.747, 11.691], [9.252, 0.925, 7.555], [0.346, 1.408, 5.422], [2.745, 4.554, 16.906], [6.62, 9.999, 7.417], [1.799, 3.466, 8.366], [5.679, 4.941, 7.192], [5.818, 0.955, 5.244], [9.894, 5.934, 14.585], [1.825, 1.175, 6.099], [6.83, 7.763, 10.73], [1.164, 7.209, 6.31], [4.845, 2.131, 5.795], [5.746, 4.946, 5.559], [5.963, 3.761, 9.449], [0.107, 10.466, 9.686], [1.703, 10.051, 6.105], [3.143, 4.745, 12.505], [5.593, 7.136, 11.583], [9.508, 5.72, 11.576], [7.924, 5.454, 11.847], [5.318, 7.782, 7.433], [0.31, 5.913, 6.884], [3.46, 8.271, 5.758], [4.279, 4.048, 11.464], [8.858, 8.914, 8.584], [5.643, 9.071, 8.366], [3.409, 8.259, 10.358], [2.117, 8.838, 8.183], [7.311, 4.863, 5.094], [4.976, 3.59, 5.043], [1.847, 2.175, 7.387], [2.095, 8.552, 6.585], [9.094, 7.366, 9.128], [0.954, 9.527, 12.122], [8.185, 0.457, 10.12], [9.296, 1.217, 5.925], [8.328, 5.502, 14.79], [3.321, 3.718, 8.9], [4.357, 10.012, 8.684], [9.771, 6.56, 7.909], [7.59, 6.882, 9.581], [6.4, 3.652, 7.876], [5.002, 7.804, 5.833], [8.697, 2.614, 5.349], [1.817, 3.896, 12.119], [8.28, 0.032, 5.376], [9.889, 6.929, 10.506], [10.027, 4.298, 10.988], [4.394, 5.937, 9.662], [9.196, 10.481, 8.92], [7.842, 10.428, 11.664], [5.802, 6.103, 14.829], [6.719, 10.214, 5.78], [3.318, 1.574, 5.521], [5.481, 2.404, 7.305], [0.658, 1.642, 11.705], [1.007, 0.181, 11.02], [8.514, 4.124, 5.907], [2.475, 0.177, 10.294], [6.064, 8.851, 5.155], [0.712, 3.202, 11.19], [10.248, 6.064, 12.973], [1.253, 4.799, 7.616], [4.102, 6.945, 10.901], [6.638, 2.852, 22.02], [4.22, 9.928, 19.72], [8.102, 2.849, 23.413], [3.31, 4.949, 14.054], [5.571, 4.268, 19.998], [1.385, 6.352, 22.024], [1.385, 9.856, 22.02], [1.388, 2.855, 22.03], [9.36, 9.865, 21.823], [4.149, 8.106, 23.779], [6.09, 9.294, 14.405], [10.628, 8.137, 20.197], [4.072, 2.499, 18.392], [6.955, 4.597, 23.842], [4.112, 9.866, 21.824], [3.982, 5.736, 15.884], [8.395, 4.66, 19.455], [4.147, 4.604, 23.79], [5.525, 8.1, 22.314], [8.107, 6.349, 23.412], [6.284, 3.518, 13.489], [1.71, 8.105, 23.832], [9.363, 2.853, 21.831], [5.519, 1.102, 22.312], [0.952, 3.601, 16.703], [8.092, 2.276, 15.272], [2.602, 0.917, 19.968], [10.769, 1.105, 22.315], [0.495, 9.755, 17.646], [0.864, 9.903, 19.597], [6.386, 8.42, 18.105], [6.96, 8.1, 23.838], [6.604, 5.474, 18.822], [9.545, 8.602, 16.786], [8.107, 9.854, 23.409], [9.702, 2.956, 19.534], [7.981, 1.858, 19.136], [6.233, 1.624, 17.156], [2.857, 6.352, 23.409], [6.634, 9.851, 22.024], [2.856, 2.853, 23.418], [9.395, 4.604, 23.786], [1.779, 2.17, 15.796], [1.703, 1.102, 23.842], [1.181, 2.942, 18.632], [9.051, 2.876, 12.88], [9.062, 10.445, 15.64], [5.433, 1.034, 20.174], [9.394, 1.101, 23.788], [3.932, 0.327, 15.45], [5.368, 6.616, 17.568], [9.594, 6.384, 19.647], [6.952, 1.102, 23.838], [4.814, 9.643, 17.763], [4.145, 1.105, 23.786], [1.706, 4.606, 23.844], [10.772, 8.105, 22.31], [6.095, 2.474, 19.018], [6.954, 4.034, 15.384], [10.771, 4.602, 22.318], [5.517, 8.428, 20.005], [9.362, 6.355, 21.826], [9.399, 8.106, 23.78], [4.114, 6.35, 21.826], [2.856, 9.857, 23.408], [4.112, 2.857, 21.832], [5.519, 4.598, 22.318], [7.689, 7.145, 19.142], [6.636, 6.348, 22.027], [8.163, 1.172, 17.166], [10.04, 6.976, 17.786], [0.295, 4.847, 15.285], [7.368, 3.282, 11.91], [2.765, 2.937, 19.895], [3.597, 8.951, 13.099], [7.148, 7.468, 14.369], [9.644, 2.649, 17.389], [6.609, 0.864, 12.101], [4.738, 10.503, 13.646], [9.012, 10.569, 12.78], [5.016, 3.884, 15.697], [2.982, 7.522, 15.63], [1.72, 8.307, 13.707], [10.02, 7.506, 15.018], [8.065, 9.7, 17.903], [9.69, 1.32, 14.241], [3.861, 2.327, 16.33], [7.547, 7.886, 16.268], [1.351, 9.711, 15.005], [10.511, 1.158, 20.184], [2.58, 9.054, 18.978], [10.746, 4.707, 20.196], [3.03, 6.273, 11.896], [2.734, 9.325, 16.752], [6.92, 4.165, 17.408]]}, "run_times": ["melt and quench of 2 cells with the learned potential PET-MAD, 64 runs (167 atoms): 2,198 to 5,566 s each on 4 vCPUs (AMD EPYC, Intel Xeon).", "r²SCAN relaxation, 126 runs (167 atoms): 464 to 2,508 s each on 16 vCPUs (AMD EPYC, Intel Xeon).", "HSE06 single point, 4 runs (167 atoms): 649 to 1,400 s each on 16 vCPUs (AMD EPYC, Intel Xeon)."]}